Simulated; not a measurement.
{"formula": "MgFeGe", "space_group": "Pnma", "property": "magnetic ground state among collinear orders", "method": {"name": "r²SCAN", "program": "dft", "known_error": "On metals of V to Ni other than oxides and halides in our tests, it told rightly whether a magnet has a net moment or is an antiferromagnet in 82 of 96, made strong magnets' net moments 14% too large on average, and gave moments to 13 of 22 that have no magnetic order. Its competing phases and elements may have used any of our builds. Put on one zero, their energies agreed within 0.13 meV per atom in nine of ten, but about one magnetic run in fifty ended in another state."}, "notes": ["The moments are spins alone, and a site's is that within a sphere whose radius is about 0.4 of its atom's shortest bond.", "r²SCAN puts the magnetic metals Cr, Fe and Co too low in energy beside many of their compounds, so one that has been made can seem unstable, most of all where that element is among its competing phases.", "Plain r²SCAN's moments in the antiferromagnetic metals that we tested were about right where the measured ones are large, but 1 to 2 μB too high where those are about 2 μB or less. Plain r²SCAN also gives moments, small or large, to many metals that have no magnetic order."], "caution": "Some of these results are doubtful; see the notes after them.", "structure": {"cell": {"a": 6.74, "b": 3.963, "c": 7.305}, "sites": [["Mg", "4c", 0.0183, 0.25, 0.1756], ["Fe", "4c", 0.1244, 0.25, 0.5495], ["Ge", "4c", 0.2698, 0.25, 0.8712]], "relaxed_in": "r²SCAN", "starting_structure": "a guess, made by putting other elements into another crystal's structure, and relaxing or resizing it with learned potentials"}, "values": {"magnetic_order": "antiferromagnetic", "kind_of_order_is_decided_in_this_method": true, "net_moment_μB_per_formula_unit": 0.0, "site_moments_μB": {"Fe": [2.73, -2.73]}, "list_of_orders": [{"order": "spins opposed in none of the Fe–Fe pairs at 2.70 Å, all at 4.46 Å, all at 4.49 Å, none at 5.48 Å and all at 5.52 Å", "energy_meV_per_magnetic_atom": -147}, {"order": "the ground state's order (spins opposed in half of the Fe–Fe pairs at 2.70 Å, all at 4.46 Å, half at 4.49 Å, half at 5.48 Å and all at 5.52 Å)", "energy_meV_per_magnetic_atom": -111}, {"order": "spins opposed in half of the Fe–Fe pairs at 2.70 Å, all at 4.46 Å, half at 4.49 Å, half at 5.48 Å and none at 5.52 Å", "energy_meV_per_magnetic_atom": -98}, {"order": "spins opposed in none of the Fe–Fe pairs at 2.70 Å, half at 4.46 Å, half at 4.49 Å, all at 5.48 Å and half at 5.52 Å", "energy_meV_per_magnetic_atom": -94}, {"order": "spins opposed in all of the Fe–Fe pairs at 2.70 Å, none at 4.46 Å, all at 4.49 Å, all at 5.48 Å and none at 5.52 Å", "energy_meV_per_magnetic_atom": -29}, {"order": "parallel spins", "energy_meV_per_magnetic_atom": 0}]}, "ground_state": {"method": "r²SCAN", "program": "dft", "energy_above_hull_meV_per_atom": 104}, "notes_on_the_results": {"notes": ["By their coarse meshes of k-points, the list's energies can be several meV off.", "Another structure of this formula, one built by analogy with a form of MgCoGe, in space group P4/nmm, lies 61 meV per atom below the crystal.", "Spins are opposed in half of the Fe–Fe pairs at 2.70 Å.", "This is the lowest state found from 21 collinear starts. The list's distances and energies, per Fe, are from rougher runs with fewer k-points, on one structure close to the final one. With the two compared states relaxed and with the full k-points, this state lies 133 meV per Fe below parallel spins. The order that is lowest in the list ends 4.1 meV per Fe above this one. The list leaves out further states, from +40 up.", "In its magnetic order, a distortion strains the crystal by up to 2.7% and shifts atoms by up to 0.09 Å, which is averaged out in the structure that is given."]}}